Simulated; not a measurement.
{"formula": "FeAmO3", "space_group": "Pnma", "property": "electric field gradients and quadrupole couplings", "method": {"name": "r²SCAN+U (U = 2.5 eV on Fe)", "program": "dft", "known_error": "In our tests on 74 crystals, none a known magnet or with a U, 83 quadrupole couplings lay typically 10% from the measured ones, but small ones can be far off, and in four salts with nearly degenerate d orbitals Fe's Mössbauer splittings were mostly 1.6 to 3 times too large."}, "notes": ["The gradients are for atoms at rest. Vzz is the tensor's principal value of largest size. A coupling is the size of eQVzz/h, for the isotope's tabulated quadrupole moment Q (Stone, IAEA, INDC(NDS)-0833, 2021). A site's number counts its element's sites in the structure's order.", "Spin–orbit coupling is left out, which can move the gradients at and beside Am. In our tests it moved some heavy elements' by next to nothing, and Bi's in Bi₂Se₃ by over half.", "The gradients are those of the magnetic state, whose order, uneven filling of the orbitals or slight distortion can give a site a gradient or an asymmetry that the structure's symmetry forbids. Where it makes a site's atoms differ, the largest is given. An NQR line leaves out the hyperfine field of that order, which would split it.", "The remaining notes are on the crystal's structure and ground state.", "Nearly all the compounds of Am from which the hull is built are copies of like elements' compounds, so a missing competing phase is likelier than usual.", "A partly filled 5f shell has several states in r²SCAN, and a calculation can end in one that is up to 0.1 eV per atom above the lowest, with another gap and another ranking of the magnetic orders. In our tests against measurement, r²SCAN bound trivalent americium too weakly, by about 0.8 eV for each Am atom, and tetravalent by 0.4. So it can make americium divalent where it really isn't.", "The ground state's moments on americium are the spins alone, without the orbital moments that spin–orbit coupling brings. In trivalent americium, the usual kind, the orbital moment cancels the spin, so americium may really have no moment.", "r²SCAN puts the filled 5f levels of americium too high and the empty ones too low, so the real gap may be much wider than r²SCAN's, as it was by 1.5 to 2 eV in our tests of three dioxides.", "r²SCAN+U can choose the wrong magnetic order, or give one to a crystal that really has none."], "caution": "Some of these results are doubtful; see the notes after them.", "structure": {"cell": {"a": 5.565, "b": 7.787, "c": 5.455}, "sites": [["Fe", "4a", 0, 0, 0], ["Am", "4c", 0.0432, 0.25, 0.4965], ["O", "4c", 0.477, 0.25, 0.5783], ["O", "8d", 0.1914, 0.5379, 0.6912]], "relaxed_in": "r²SCAN+U (U = 2.5 eV on Fe)", "starting_structure": "a guess, made by putting other elements into another crystal's structure, with its cell estimated from like compounds, by learned potentials and a fit to DFT's volumes"}, "values": {"sites": {"Fe": {"Vzz_1e21_V_per_m2": 1.25, "asymmetry": 0.81}, "Am": {"Vzz_1e21_V_per_m2": null}, "O1": {"Vzz_1e21_V_per_m2": 3.19, "asymmetry": 0.23, "Vzz_axis": "along b", "isotope": "17O", "quadrupole_coupling_size_MHz": 1.97, "highest_NQR_line_MHz": 0.586}, "O2": {"Vzz_1e21_V_per_m2": 3.3, "asymmetry": 0.78, "isotope": "17O", "quadrupole_coupling_size_MHz": 2.04, "highest_NQR_line_MHz": 0.56}}}, "ground_state": {"method": "r²SCAN+U", "program": "dft", "energy_above_hull_meV_per_atom": 16, "magnetic_order": "ferrimagnetic"}, "notes_on_the_results": {"notes": ["In 10²¹ V/m², Vzz comes out as −28.7 (asymmetry 0.87) at Am. That isn't given as a value, since the f shell may be partly filled, and this calculation can't be relied on for which of its orbitals are filled.", "By Löwdin's projections, O1's p orbital along the axis of Vzz holds 1.66 electrons, and the two across it 1.69 each on average; O2's p orbital along the axis of Vzz holds 1.66 electrons, and the two across it 1.69 each on average. These counts move charge from anions to cations, so they compare only between sites with like neighbours, and to about 0.03 electron. In our tests an imbalance of under 0.2 electron followed the gradient poorly.", "Where the asymmetry is near 1, Vzz's sign and axis say little.", "The remaining notes are on the crystal's structure and ground state.", "The lowest calculated mixture of competing phases rests on the fitted energy of Fe, with which that metal's compounds are usually off by 0.1 eV for each of its atoms, and seldom by over 0.3. Alloys and other metal-rich compounds of Fe are left out in r²SCAN+U, and one of them might lower the mixture.", "The electrons with a U may settle in several states, and this is the lowest that a search found in this cell."]}, "run_times": {"this_property": ["r²SCAN+U single point with electric field gradients (20 atoms, 168 k-points, spin-polarised): 1.7 min on 16 vCPUs (Intel Xeon).", "r²SCAN+U single point (20 atoms, 168 k-points, spin-polarised): 73 s on 16 vCPUs (Intel Xeon).", "Together these used 46 vCPU-minutes."]}}